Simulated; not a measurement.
{"formula": "CePdCd", "space_group": "P-62m", "property": "a calculation that gave no result", "of": {"calculation": "small strains"}, "method": {"name": "small strains, for the crystal as relaxed in r²SCAN", "program": "The DFT code for the ground state"}, "notes": ["The remaining notes are on the crystal's structure and ground state.", "r²SCAN leaves the 4f electron of trivalent Ce at the Fermi level, which can make an insulator a metal. A partly filled 4f shell has several states in r²SCAN, and a calculation can end in one that is up to 0.1 eV per atom above the lowest.", "r²SCAN can give a metal moments that are too large, or that the real one lacks, and can choose the wrong order."], "caution": "The crystal's structure or ground state is in some doubt; see the notes after the results.", "structure": {"cell": {"a": 7.72, "c": 4.055}, "sites": [["Ce", "3f", 0.4099, 0, 0], ["Pd", "1a", 0, 0, 0], ["Pd", "2d", "1/3", "2/3", 0.5], ["Cd", "3g", 0.7522, 0, 0.5]], "relaxed_in": "r²SCAN", "starting_structure": "a calculated one from the Materials Project"}, "ground_state": {"method": "r²SCAN", "program": "dft", "energy_above_hull_meV_per_atom": 0, "magnetic_order": "ferromagnetic", "kind_of_order_is_decided_in_this_method": false}, "notes_on_the_results": {"notes": ["A strained cell's electrons did not reach self-consistency.", "The remaining notes are on the crystal's structure and ground state.", "The magnetic order is undecided, since the lowest states are too close to rank with confidence."]}, "run_times": {"this_calculation": ["r²SCAN relaxation in a fixed cell for the elastic constants, with its SCF unconverged, 4 runs (18 atoms, 264 k-points, spin-polarised): 23 to 42 min each on 16 vCPUs (AMD EPYC), summing to 2.1 h."]}}